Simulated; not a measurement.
{"formula": "C28H20CuN6O8S2", "space_group": "P-1", "property": "relaxed structure and formation energy", "method": {"name": "r²SCAN+rVV10", "program": "dft", "known_error": "On molecular and organic crystals with hydrogen in our tests, none with a Hubbard U, it put 14 formation energies 0.1 eV per atom below their measured enthalpies, and made volumes 5% too small, on average. Its competing phases and elements may have used any of our builds. Put on one zero, their energies agreed within 0.13 meV per atom in nine of ten, but about one magnetic run in fifty ended in another state."}, "notes": ["The hull is built from a list of measured and predicted phases of these elements, in the same method. Most of those were relaxed by a learned potential and then loosely by DFT, which in a few left the potential's cell as it was.", "In our tests the cohesive energies of 22 transition metals missed by 0.4 eV per atom on average, and a compound carries its elements' errors in proportion.", "The formation energy leaves out zero-point energy, which matters with so much hydrogen, and in our tests those of compounds rich in N–H bonds lay 0.06 to 0.19 eV per atom below their measured enthalpies.", "The cohesive energy is relative to free atoms, and not to free molecules.", "An organic compound can lie far above the hull and still keep, since its bonds change only over high barriers.", "The groups are judged by their atoms' distances, and leave out bonds to metals.", "A label such as C1 counts that element's sites, in the structure's order.", "The formation energy is relative to fcc Cu, graphite, O₂ molecules, N₂ molecules, H₂ molecules and orthorhombic S₈.", "Our list of phases has no other structure of this formula, so none was compared.", "r²SCAN binds monovalent Cu in oxides too weakly against divalent Cu and the metal, by about 0.1 eV for each Cu atom in our test against measurement. So it makes Cu₂O unstable against CuO and Cu, though the real one is stable.", "Without a U, the gap in r²SCAN+rVV10 of a compound with moments on an open d shell can be several times too narrow.", "r²SCAN+rVV10 can choose the wrong magnetic order, or give one to a crystal that really has none."], "caution": "Some of these results are doubtful; see the notes after them.", "values": {"formation_energy_eV_per_atom": -0.155, "energy_above_hull_meV_per_atom": 314, "cohesive_energy_eV_per_atom": 5.15, "band_gap_eV": 1.61, "gap_is_direct": false, "least_direct_gap_eV": 1.66, "density_g_per_cm3": 1.66, "volume_Å3_per_atom": 10.72, "magnetic_order": "ferromagnetic", "kind_of_order_is_decided_in_this_method": false, "net_moment_μB_per_formula_unit": 1.0, "covalent_groups_of_non_metals_per_formula_unit": {"C7H4NO4": 2, "C7H6N2S": 2}, "dimensions_of_bonding": 0, "is_polar": false, "nearest_neighbours_Å": {"N–H": 1.01, "C–H": 1.08, "O–N": 1.23, "C–O": 1.25, "C–N": 1.32, "C–C": 1.39, "C–S": 1.74, "Cu–N": 1.96}, "neighbours": {"Cu": "2 N at 1.96 Å and 4 O (2 at 1.99 and 2 at 2.54 Å)", "C1, C3, C7, C9, C10, C11, C12 and C14": "1 H at 1.08 to 1.09 Å and 2 C at 1.39 to 1.40 Å (C–C–C 118 to 121°)", "C2 and C8": "1 N at 1.38 to 1.46 Å and 2 C at 1.39 to 1.41 Å", "C4": "2 C at 1.39 and 1.41 Å (122° apart) and 1 S at 1.74 Å", "C5": "3 C (1 at 1.39, 1 at 1.40 and 1 at 1.50 Å)", "C6": "2 O at 1.25 and 1.27 Å (123° apart) and 1 C at 1.50 Å", "C13": "2 N at 1.32 and 1.33 Å (125° apart) and 1 S at 1.75 Å", "O1": "1 C at 1.27 Å and 1 Cu at 1.99 Å (C–O–Cu 102°)", "O2": "1 C at 1.25 Å and 1 Cu at 2.54 Å (C–O–Cu 78°)", "O3 and O4": "1 N at 1.23 Å", "N1": "2 C at 1.32 and 1.38 Å (112° apart) and 1 Cu at 1.96 Å", "N2": "2 O at 1.23 Å (124° apart) and 1 C at 1.46 Å", "N3": "2 H at 1.01 and 1.02 Å (120° apart) and 1 C at 1.33 Å", "H1, H2, H3, H4, H5, H6, H7 and H9": "1 C at 1.08 to 1.09 Å", "H8": "1 N at 1.01 Å, facing 1 O at 2.22 Å (N–H···O 128°)", "H10": "1 N at 1.02 Å, facing 1 O at 1.73 Å (N–H···O 170°)", "S": "2 C at 1.74 and 1.75 Å (89° apart)"}, "shortest_distances_of_other_pairs_Å": {"Cu–C": 2.58}, "lowest_mixture_of_other_formulas": [{"formula": "C", "share_of_atoms": 0.4}, {"formula": "NH4CH2O2N", "space_group": "Ibam", "share_of_atoms": 0.339, "formation_energy_eV_per_atom": -0.731, "structure_is_from": "the Materials Project"}, {"formula": "(NH4)2SO4", "space_group": "Pna2_1", "share_of_atoms": 0.231, "formation_energy_eV_per_atom": -0.92, "structure_is_from": "the Materials Project"}, {"formula": "CuS", "space_group": "R-3m", "share_of_atoms": 0.031, "formation_energy_eV_per_atom": -0.291, "structure_is_from": "our own calculations"}], "energy_above_that_mixture_meV_per_atom": 314}, "structure": {"cell": {"a": 7.233, "b": 9.105, "c": 11.326, "alpha": 89.1, "beta": 74.47, "gamma": 76.21}, "sites": [["Cu", "1a", 0, 0, 0], ["C", "2i", 0.0554, 0.7677, 0.5682], ["C", "2i", 0.0484, 0.6936, 0.8902], ["C", "2i", 0.0448, 0.4623, 0.7862], ["C", "2i", 0.0504, 0.4148, 0.1314], ["C", "2i", 0.0683, 0.8502, 0.3277], ["C", "2i", 0.0776, 0.895, 0.1989], ["C", "2i", 0.1133, 0.1236, 0.5842], ["C", "2i", 0.1151, 0.1663, 0.466], ["C", "2i", 0.235, 0.7396, 0.4786], ["C", "2i", 0.2414, 0.78, 0.359], ["C", "2i", 0.2433, 0.4466, 0.725], ["C", "2i", 0.2478, 0.6761, 0.8292], ["C", "2i", 0.2523, 0.2061, 0.9837], ["C", "2i", 0.3435, 0.5524, 0.7471], ["O", "2i", 0.0804, 0.0233, 0.8197], ["O", "2i", 0.2343, 0.8503, 0.1155], ["O", "2i", 0.3046, 0.1294, 0.2645], ["O", "2i", 0.4555, 0.1215, 0.4068], ["N", "2i", 0.07, 0.1893, 0.0275], ["N", "2i", 0.3051, 0.1373, 0.3726], ["N", "2i", 0.3948, 0.1127, 0.9007], ["H", "2i", 0.0343, 0.6188, 0.2301], ["H", "2i", 0.0469, 0.7398, 0.6623], ["H", "2i", 0.2484, 0.0684, 0.607], ["H", "2i", 0.319, 0.3509, 0.66], ["H", "2i", 0.3262, 0.7577, 0.8459], ["H", "2i", 0.3694, 0.6879, 0.5036], ["H", "2i", 0.3809, 0.7584, 0.2884], ["H", "2i", 0.3633, 0.0272, 0.8604], ["H", "2i", 0.4988, 0.5383, 0.6997], ["H", "2i", 0.4615, 0.8808, 0.1146], ["S", "2i", 0.2951, 0.3678, 0.0424]], "relaxed_in": "r²SCAN+rVV10", "before_relaxation": {"source": "a measured one from the Crystallography Open Database", "space_group": "P-1", "cell": {"a": 7.371, "b": 9.333, "c": 11.43, "alpha": 89.5, "beta": 74.11, "gamma": 76.74}, "sites": [["Cu", "1a", 0, 0, 0], ["C", "2i", 0.0411, 0.7626, 0.5601], ["C", "2i", 0.0423, 0.6973, 0.8906], ["C", "2i", 0.0436, 0.4681, 0.7904], ["C", "2i", 0.0538, 0.4089, 0.129], ["C", "2i", 0.0618, 0.8507, 0.3246], ["C", "2i", 0.0753, 0.8967, 0.1974], ["C", "2i", 0.1157, 0.1225, 0.588], ["C", "2i", 0.1217, 0.1681, 0.4727], ["C", "2i", 0.217, 0.7367, 0.4722], ["C", "2i", 0.2265, 0.7777, 0.3557], ["C", "2i", 0.2351, 0.4542, 0.7316], ["C", "2i", 0.2381, 0.6794, 0.8299], ["C", "2i", 0.2519, 0.2038, 0.9851], ["C", "2i", 0.3315, 0.5574, 0.7508], ["O", "2i", 0.0787, 0.0252, 0.8221], ["O", "2i", 0.2301, 0.8568, 0.1151], ["O", "2i", 0.3137, 0.14, 0.2734], ["O", "2i", 0.4516, 0.1183, 0.4129], ["N", "2i", 0.0742, 0.1855, 0.0285], ["N", "2i", 0.3089, 0.1405, 0.3798], ["N", "2i", 0.3935, 0.1113, 0.9032], ["H", "2i", 0.0208, 0.6024, 0.2227], ["H", "2i", 0.0328, 0.734, 0.6392], ["H", "2i", 0.2286, 0.0746, 0.6069], ["H", "2i", 0.3016, 0.3733, 0.6775], ["H", "2i", 0.305, 0.7484, 0.8425], ["H", "2i", 0.33, 0.6911, 0.4921], ["H", "2i", 0.3455, 0.7561, 0.2965], ["H", "2i", 0.3716, 0.0336, 0.8753], ["H", "2i", 0.4622, 0.545, 0.7097], ["H", "2i", 0.4933, 0.8707, 0.1216], ["S", "2i", 0.2945, 0.3619, 0.0414]]}}, "measured": ["Measured at an unlisted temperature: a = 7.371 Å, b = 9.333 Å, c = 11.430 Å, α = 89.50°, β = 74.11° and γ = 76.74° (Li et al., Inorganic chemistry, 2014; COD 4341754). The relaxed volume is 5.2% smaller. In the measured cell, the relaxed fractional coordinates put every atom but H within 0.18 Å of its measured place, and every H within 0.35 Å. A measured place of H is often rough, above all where it was found with X-rays, which hardly see H and put it too near the atom that it is bonded to. One N atom's 2 nearest O in the measured crystal lie at a mean of 1.20 Å, and in the relaxed one the same atoms lie at a mean of 1.23 Å. Either the calculation or the measurement may be at fault, since published coordinates are often much less sure than the cell."], "notes_on_the_results": {"notes": ["DFT reaches this structure both by itself and after a learned potential has taken the relaxation's first steps. No distortion of lower symmetry was looked for, except any that an order of spins or orbitals brings, so the crystal may be unstable against one.", "Its volume ends 5% smaller than in the measured structure from which it began. The calculation leaves out thermal and zero-point expansion.", "The strongest bonds, judged by their lengths, form separate CuC₂₈O₈N₆H₂₀S₂ groups, and the shortest contact between those is O–H at 1.73 Å. Between atoms other than H it is O–N at 2.74 Å.", "The CuS in the mixture lies 8 meV per atom below a measured form, which is in space group P6_3/mmc (COD 9009723).", "The magnetic order is undecided, since the lowest states are too close to rank with confidence. The spins lie 7.2 Å or more apart and hardly couple, so they would be paramagnetic at all but the lowest temperatures.", "The band gap runs from the top of the valence bands at the zone-boundary point k = (0.5, 0, 0.5) in the majority spin to the bottom of the conduction bands at the zone-boundary point k = (0, 0.5, 0) in the other. The least direct gap within one spin lies at a point near k = (0.33, 0, 0.44). Here k is in the reciprocal axes of the conventional cell."]}, "run_times": {"relaxation_and_ground_state": ["The learned potential PET-MAD, first guess at the structure, which DFT may not use (65 atoms): 53 s on 4 vCPUs (AMD EPYC).", "r²SCAN+rVV10 single point, 16 runs: from 9 s (65 atoms, 12 k-points, light settings) to 39 s (65 atoms, 12 k-points, spin-polarised, light settings) on 16 vCPUs, summing to 5.3 min.", "r²SCAN+rVV10 relaxation, 6 runs (spin-polarised): from 28 s (65 atoms, 18 k-points, 2 steps) to 2.3 min (65 atoms, 12 k-points, 15 steps) on 16 vCPUs (Intel Xeon), summing to 8.6 min.", "r²SCAN+rVV10 single point with band energies, 2 runs (65 atoms, 72 k-points, spin-polarised): 2.8 min (bands at 37 k-points) and 3.1 min (bands at 95 k-points) on 16 vCPUs (Intel Xeon).", "Together these used 5.3 vCPU-hours."]}}